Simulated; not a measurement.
{"formula": "Ni(SeO3)2", "space_group": "P2_1/c", "property": "relaxed structure and formation energy", "method": {"name": "r²SCAN+U (U = 2.4 eV on Ni)", "program": "dft", "known_error": "On oxides and halides with a U in our tests, it missed measured formation enthalpies by 0.03 eV per atom and volumes by 1% on average. Its competing phases and elements may have used one too. Put on one zero, their energies agreed within 0.13 meV per atom in nine of ten, but about one magnetic run in fifty ended in another state."}, "notes": ["A learned potential took the relaxation's first steps, and DFT finished it. No distortion of lower symmetry was looked for, except any that an order of spins or orbitals brings, so the crystal may be unstable against one.", "The hull is built from a list of measured and predicted phases of these elements, in the same method. Most of those were relaxed by a learned potential and then loosely by DFT, which in a few left the potential's cell as it was.", "The energies of the metals with a U, and of O₂, F₂ and Cl₂, each have a shift that is fitted to measured formation enthalpies.", "A label such as O1 counts that element's sites, in the structure's order.", "The formation energy is relative to Ni's fitted energy, trigonal Se and O₂'s fitted energy.", "Our list of phases has no other structure of this formula, so none was compared.", "In a compound of low-spin Fe, Co or Ni without moments, the gap in r²SCAN+U can be too wide as well as too narrow."], "values": {"formation_energy_eV_per_atom": -0.808, "energy_above_hull_meV_per_atom": 117, "band_gap_eV": 1.35, "gap_is_direct": false, "least_direct_gap_eV": 1.55, "density_g_per_cm3": 4.43, "volume_Å3_per_atom": 13.02, "magnetic_order": "none", "dimensions_of_bonding": 3, "is_polar": false, "nearest_neighbours_Å": {"Se–O": 1.72, "Ni–O": 1.86}, "neighbours": {"Ni": "6 O (4 at 1.86 and 2 at 1.87 Å) [NiO₆ octahedron]", "Se": "3 O (1 at 1.72, 1 at 1.73 and 1 at 1.74 Å) [SeO₃ trigonal pyramid]", "O1": "1 Se at 1.73 Å and 1 Ni at 1.86 Å (Se–O–Ni 116°)", "O2": "1 Se at 1.72 Å and 1 Ni at 1.87 Å (Se–O–Ni 116°)", "O3": "1 Se at 1.74 Å and 1 Ni at 1.86 Å (Se–O–Ni 121°)"}, "lowest_mixture_of_other_formulas": [{"formula": "NiSeO4", "space_group": "Cmcm", "share_of_atoms": 0.667, "formation_energy_eV_per_atom": -0.986, "structure_is_from": "the Materials Project"}, {"formula": "SeO2", "space_group": "P4_2/mbc", "share_of_atoms": 0.333, "formation_energy_eV_per_atom": -0.803, "structure_is_from": "the Materials Project"}], "energy_above_that_mixture_meV_per_atom": 117}, "structure": {"cell": {"a": 4.991, "b": 6.59, "c": 8.64, "beta": 124.47}, "sites": [["Ni", "2a", 0, 0, 0], ["Se", "4e", 0.3153, 0.1722, 0.8003], ["O", "4e", 0.1952, 0.0774, 0.2492], ["O", "4e", 0.2761, 0.7251, 0.5799], ["O", "4e", 0.3035, 0.1618, 0.9977]], "relaxed_in": "r²SCAN+U (U = 2.4 eV on Ni)", "before_relaxation": {"source": "a guess, made by putting other elements into another crystal's structure, and relaxing or resizing it with learned potentials", "space_group": "P2_1/c", "cell": {"a": 4.98, "b": 6.598, "c": 8.667, "beta": 124.39}, "sites": [["Ni", "2a", 0, 0, 0], ["Se", "4e", 0.3134, 0.1699, 0.7994], ["O", "4e", 0.1926, 0.079, 0.2481], ["O", "4e", 0.2774, 0.7244, 0.5826], ["O", "4e", 0.3059, 0.161, 0.9982]]}}, "notes_on_the_results": {"notes": ["Through its 6 O, Ni shares corners with 6 Se. Through its 3 O, Se shares corners with 3 Ni.", "The relaxed crystal is itself among the listed phases, one built by analogy with a form of MnSe₂O₆.", "No moments survive from a start with parallel spins.", "Occupations of the d shells' natural orbitals, out of 1 for each spin, with U = 2.4 eV on Ni: Ni, 1.00, 0.99 × 2, 0.53, 0.52 in both spins.", "The band gap is indirect, from the zone-boundary point k = (0, 0.5, 0) to the zone-boundary point k = (0.5, 0.5, −0.5). The least direct gap lies at a point near k = (0, 0.17, 0). Here k is in the reciprocal axes of the conventional cell."]}, "run_times": {"relaxation_and_ground_state": ["The learned potential PET-OMat, first guess at the structure, which DFT may not use (18 atoms): 8 s on 4 vCPUs (Intel Xeon).", "r²SCAN+U single point, 2 runs (18 atoms, spin-polarised): 23 s (36 k-points) and 33 s (48 k-points) on 4 vCPUs (AMD EPYC).", "r²SCAN+U single point (18 atoms, 160 k-points): 11 s on 16 vCPUs (AMD EPYC).", "r²SCAN+U relaxation (18 atoms, 48 k-points, 7 steps): 12 s on 16 vCPUs (AMD EPYC).", "r²SCAN+U single point with band energies, 3 runs (18 atoms, 160 k-points): from 9 s (bands at 20 k-points) to 19 s (bands at 114 k-points) on 16 vCPUs (AMD EPYC), summing to 41 s.", "Together these used 21 vCPU-minutes."]}}